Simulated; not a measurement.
{"formula": "K3Mg(CO3)(PO4)", "space_group": "Pmmn", "property": "refractive index and optical absorption", "method": {"name": "r²SCAN by independent particles, moved to HSE06's gap, without excitons, local fields, phonons or spin–orbit coupling", "program": "dft", "known_error": "In our tests on 54 crystals with direct gaps over 1.2 eV, it missed the refractive index measured below the gap by 3% on average, while Abbe numbers were about a quarter too high, and absorption near the edge was often only half the measured."}, "notes": ["The onsets share the error of HSE06's gap. In our tests on 19 crystals other than halides to which it gave over 6 eV, HSE06 missed the measured gap, mostly an edge of absorption, by 0.65 eV on average, and was usually too narrow.", "The remaining notes are on the crystal's structure and ground state.", "The gap in r²SCAN is typically 20 to 30% too narrow, by our tests."], "values": {"refractive_index_at_long_wavelengths": 1.56, "electronic_permittivity": 2.43, "refractive_index_at_589_nm": 1.57, "refractive_index_at_589_nm_by_polarisation": {"along a": 1.59, "along b": 1.52, "along c": 1.59}, "birefringence_at_long_wavelengths": 0.068, "birefringence_at_589_nm": 0.072, "abbe_number": 77, "onset_of_direct_absorption_at_1_per_μm_eV": 7.75, "onset_above_band_gap_eV": 1.17, "onset_of_direct_absorption_at_10_per_μm_eV": 8.38, "direct_absorption_at_589_nm_per_μm": 0, "efficiency_of_an_ideal_solar_cell_0.5_μm_thick_by_direct_absorption_percent": 0.0}, "structure": {"origin_choice": 2, "cell": {"a": 5.606, "b": 6.785, "c": 9.388}, "sites": [["K", "2a", 0.25, 0.25, 0.0696], ["K", "4e", 0.25, 0.5111, 0.7068], ["Mg", "2b", 0.25, 0.75, 0.35], ["C", "2b", 0.25, 0.75, 0.081], ["P", "2a", 0.25, 0.25, 0.421], ["O", "2b", 0.25, 0.75, 0.9448], ["O", "4e", 0.25, 0.0647, 0.3261], ["O", "4f", 0.0256, 0.25, 0.5161], ["O", "4f", 0.5529, 0.25, 0.8466]], "relaxed_in": "r²SCAN", "starting_structure": "a calculated one from the Alexandria database"}, "ground_state": {"method": "r²SCAN", "program": "dft", "energy_above_hull_meV_per_atom": 0, "magnetic_order": "none"}, "notes_on_the_results": {"notes": ["Every transition is moved up by 1.14 eV, which makes the least direct gap 6.59 eV, as in HSE06. That is also its band gap, to within 0.02 eV.", "The transition across r²SCAN's least direct gap, at Γ, is forbidden or nearly so: its Kane energy 2|p|²/m is under 0.01 eV. The first transition at that point whose mean Kane energy is 1 eV or more lies 1.23 eV higher.", "Direct absorption that is under 1 per μm, but can still matter in a thick piece, begins at the least direct gap of 6.59 eV.", "Some polarisation reaches 1 per μm at 7.68 eV, and at 7.96 eV all of them do, a spread of 0.28 eV. By axis, it is first reached at 7.68 eV along a, 7.96 eV along b and 7.70 eV along c.", "Up to 14 eV, the mean ε₂, smoothed by 0.1 eV, has peaks of 3.8 at 8.9 eV and 2.6 at 10.9 eV."]}, "run_times": {"this_property": ["HSE06 single point with band energies (26 atoms, 18 k-points, bands at 8 k-points): 31 s on 16 vCPUs (Intel Xeon).", "r²SCAN single point with independent-particle optics (26 atoms, 48 k-points, 24-point k-mesh for the optics, 165 bands, k·p interpolation between the k-points): 87 s on 4 vCPUs (Intel Xeon).", "r²SCAN single point with independent-particle optics (26 atoms, 48 k-points, 1 k-point for the optics, 49 empty bands): 51 s on 4 vCPUs (Intel Xeon).", "Together these used 17 vCPU-minutes."]}}